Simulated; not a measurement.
{"formula": "RhPdGe2", "space_group": "Pmn2_1", "property": "optical response and colour of a metal", "method": {"name": "r²SCAN", "program": "dft", "known_error": "In our tests on 21 metals, its reflectance near 633 nm missed the measured one by 4 percentage points in the median, but by 19 to 28 in copper, TiN and AuAl₂, and in an earlier test by 38 in VN."}, "notes": ["The spectrum is that of independent particles, without local fields or spin–orbit coupling. The free electrons' damping isn't calculated, but taken as 0.1 eV. The transitions between bands are smeared by 0.1 eV, and their lifetimes, which would smooth peaks and dips, are left out.", "A reflectance is a flat surface's at normal incidence, and the colour is that of its mirror reflection in daylight. They and ε are means over polarisations. The film is free-standing and has that mean ε, and the sunlight is AM1.5G. The sphere is far smaller than the wavelength, and a value for a range is a mean over photon energy.", "The lowest plasmon is taken as the first energy at which ε₁ rises through zero with an ε₂ under 2, or under 5 if that zero is sharp. The strongest peak of energy loss can lie far higher. Over 8 eV ε₁ often grazes zero, so the plasmon can be many eV wide, and another zero could have counted. Its energy hasn't been tested against measurement."], "structure": {"cell": {"a": 3.504, "b": 5.638, "c": 6.296}, "sites": [["Rh", "2a", 0, 0.2487, 0], ["Pd", "2a", 0, 0.7457, 0.1084], ["Ge", "2a", 0, 0.0574, 0.3782], ["Ge", "2a", 0, 0.5665, 0.7266]], "relaxed_in": "r²SCAN", "starting_structure": "a calculated one from the Open Quantum Materials Database"}, "values": {"unscreened_plasma_energy_of_free_electrons_eV": 3.74, "least_unscreened_plasma_energy_over_polarisations_eV": 2.98, "polarisation_of_plasmon_and_onset": "along a", "lowest_plasmon_eV": 18.72, "interband_onset_eV": null, "reflectance_percent": {"450 nm": 51, "550 nm": 52, "633 nm": 51, "650 nm": 50}, "permittivity_at_633_nm": {"ε1": 11, "ε2": 21}, "interband_ε2": {"0.5 eV": 14, "0.75 eV": 12, "1 eV": 17, "1.25 eV": 23, "1.5 eV": 23, "2 eV": 22, "3 eV": 17, "5 eV": 12}, "colour_CIELAB": {"L*": 77, "a*": -1, "b*": 0, "C*": 1}, "sunlight_absorbed_by_an_opaque_piece_percent": 48, "daylight_through_a_10_nm_film_percent": 20, "width_of_hyperbolic_range_eV": 0.0, "absorption_of_a_small_sphere_in_water_um2_per_um3": {"400 to 700 nm": 11, "700 to 1350 nm": 4.0}, "mean_interband_ε2_from_800_to_2500_nm": 17}, "ground_state": {"method": "r²SCAN", "program": "dft", "energy_above_hull_meV_per_atom": 9, "magnetic_order": "none"}, "notes_on_the_results": {"notes": ["The free electrons' plasma energy is 3.74 eV (4.9 along a, 3.0 along b and 3.0 along c). The plasmon is given for light polarised along a, where the crystal conducts best. That polarisation's ε₁ first rises through zero at 0.89 eV, but with an ε₂ of 16 that is too damped to count as a plasmon. The lowest zero that is sharp, or has little loss, is the plasmon at 18.72 eV.", "Up to 8 eV, the mean ε₂ of the transitions between bands has a local peak of 23 at 1.4 eV. For light polarised along a, the ε₂ of the transitions between bands is already over 1 at 0.3 eV, the lowest energy that is looked at, so no onset is given. A clear window, in which it stays under 1 just above the plasmon, is looked for only where the plasmon lies under 5 eV.", "At 633 nm, depending on the polarisation, it reflects 52% along a, 46% along b and 54% along c, a contrast of 8 points.", "The absorption of a small sphere of it in water has no strong, clear peak between 0.5 and 5 eV, but rises to 45 μm² per μm³ by 5 eV. The sphere's plasmon needs ε₁ near −3.5 and a small ε₂.", "From 2.50 eV to 3.25 eV, ε₁ is negative for one polarisation and positive for another, and that is the widest of several such stretches. But to count as hyperbolic it has to be larger in size than ε₂ in both, and no such range is 0.05 eV wide. Within that stretch it comes nearest at 3.00 eV, where ε is −1.9 + 15i along a, 4.4 + 21i along b and −0.12 + 16i along c.", "The remaining notes are on the crystal's structure and ground state.", "The crystal lies 9 meV per atom above another structure of this formula, one from OQMD in space group Pmc2_1."]}, "run_times": {"this_property": ["r²SCAN single point with independent-particle optics (8 atoms, 450 k-points, 225-point k-mesh for the optics, 123 bands, k·p interpolation between the k-points): 2.6 min on 4 vCPUs (Intel Xeon)."]}}